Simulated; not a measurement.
{"formula": "Y8In2Ga", "space_group": "C2/m", "property": "magnetic ground state among collinear orders", "method": {"name": "r²SCAN", "program": "dft", "known_error": "On metals with no moment on V to Ni or in an f shell in our tests, it told rightly whether a magnet has a net moment or is an antiferromagnet in 4 of 7, gave moments to 7 of 18 that have no magnetic order, and made weak magnets' moments several times too large. Its competing phases and elements may have used any of our builds. Put on one zero, their energies agreed within 0.13 meV per atom in nine of ten, but about one magnetic run in fifty ended in another state."}, "notes": ["The moments are spins alone, and a site's is that within a sphere whose radius is about 0.4 of its atom's shortest bond.", "A label such as Y1 counts that element's sites, in the structure's order.", "The polarisation is averaged over about 0.1 eV."], "caution": "Some of these results are doubtful; see the notes after them.", "values": {"magnetic_order": "ferromagnetic", "kind_of_order_is_decided_in_this_method": false, "net_moment_μB_per_formula_unit": 1.43, "magnetisation_T": 0.052, "site_moments_μB": {"Y1": 0.1, "Y2": 0.06, "Y3": 0.04, "Y4": 0.12}, "spin_polarisation_at_fermi_level_percent": 0, "list_of_orders": [{"order": "parallel spins", "energy_meV_per_magnetic_atom": 0}, {"order": "no moments", "energy_meV_per_magnetic_atom": 3.5}]}, "structure": {"cell": {"a": 19.11, "b": 5.175, "c": 6.765, "beta": 106.86}, "sites": [["Y", "4i", 0.0907, 0, 0.4574], ["Y", "4i", 0.1536, 0, 0.9869], ["Y", "4i", 0.2885, 0, 0.6844], ["Y", "4i", 0.4812, 0, 0.2202], ["In", "4i", 0.3218, 0, 0.2573], ["Ga", "2a", 0, 0, 0]], "relaxed_in": "r²SCAN", "starting_structure": "a calculated one from the Alexandria database"}, "ground_state": {"method": "r²SCAN", "program": "dft", "energy_above_hull_meV_per_atom": 78}, "notes_on_the_results": {"notes": ["By their coarse meshes of k-points, the list's energies can be several meV off.", "The magnetic order is undecided, since the lowest states are too close to rank with confidence. One of them has no moments, and the values are for another. DFT often gives a metal weak moments that the real one lacks, so this one's may not be real.", "This is the lowest state found from 11 collinear starts. The list's distances and energies, per magnetic atom, are from rougher runs with fewer k-points, on the structure relaxed from parallel spins. With the two compared states relaxed and with the full k-points, the best other state lies 1.6 meV per magnetic atom higher. The atoms that count as magnetic here are half of the Y."]}}